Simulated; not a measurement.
{"formula": "RbPuSn2Br8", "space_group": "P-1", "property": "Bader charges", "method": {"name": "r²SCAN+U (U = 1 eV on Pu), with Bader's analysis of the density", "program": "our DFT code", "known_error": "In our tests on over 100 crystals, our DFT code's and VASP's mean charges of an element differed by 0.01 e in the median, and by about 0.3 e at most, in perchlorates, where our DFT code's match a calculation with all the electrons."}, "notes": ["Sites are numbered by element in the order of the structure's list, and are given only where an element's atoms differ by 0.05 e or more.", "A Bader charge is not an oxidation state: in a salt it's usually smaller, and in an alloy it also counts how the atoms share the space.", "Our own script averages the atoms' charges, and gives any maximum of the density on a bond between two like atoms of a non-metal or metalloid to those atoms.", "The values leave out spin–orbit coupling.", "The remaining notes are on the crystal's structure and ground state.", "r²SCAN+U can choose the wrong magnetic order, or give one to a crystal that really has none."], "caution": "The crystal's structure or ground state is in some doubt; see the notes after the results.", "structure": {"cell": {"a": 6.663, "b": 7.273, "c": 9.606, "alpha": 84.83, "beta": 87.84, "gamma": 88.56}, "sites": [["Rb", "1a", 0, 0, 0], ["Pu", "1b", 0, 0, 0.5], ["Sn", "2i", 0.4988, 0.4865, 0.2492], ["Br", "2i", 0.2418, 0.332, 0.467], ["Br", "2i", 0.2376, 0.8303, 0.2881], ["Br", "2i", 0.2677, 0.8655, 0.7184], ["Br", "2i", 0.2589, 0.3835, 0.055]], "relaxed_in": "r²SCAN+U (U = 1 eV on Pu)", "starting_structure": "a calculated one from the Alexandria database"}, "values": {"mean_charges_e": {"Rb": 0.86, "Pu": 1.96, "Sn": 1.21, "Br": -0.66}, "charges_of_unlike_sites_e": {"Br1": -0.64, "Br2": -0.68, "Br3": -0.67, "Br4": -0.63}, "mean_basin_volumes_Å3": {"Rb": 29.2, "Pu": 21.9, "Sn": 27.1, "Br": 41.6}}, "ground_state": {"method": "r²SCAN+U", "program": "our DFT code", "energy_above_hull_meV_per_atom": 48, "magnetic_order": "ferromagnetic", "kind_of_order_is_decided_in_this_method": false}, "notes_on_the_results": {"notes": ["The basins leave out 5% of the cell, where the density is under 0.001 electrons per bohr³.", "The remaining notes are on the crystal's structure and ground state.", "The ground state's moments on plutonium are the spins alone, without the orbital moments that spin–orbit coupling brings. The real moments on plutonium, and their order, may be quite different, or they may vanish.", "The magnetic order is undecided, since the lowest states are too close to rank with confidence."]}, "run_times": {"this_property": ["Our DFT code, r²SCAN+U single point with Bader charges (12 atoms, 96 k-points, spin-polarised): 64 s on 16 vCPUs (Intel Xeon)."]}}